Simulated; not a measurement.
{"formula": "C", "space_group": "Fd-3m", "property": "point defect", "of": {"defect": "Ag on C's site"}, "method": {"name": "HSE06 supercell at one k-point, with the atoms relaxed from where r²SCAN left them after a search in PBEsol, and corrected for its size, with r²SCAN's changes of energy in a larger supercell of 280 atoms", "program": "VASP 6.6.1, with our DFT code for the band gap and the permittivities, and pydefect 0.10.1 for the correction", "known_error": "Twelve levels of V to Ni in five semiconductors, none an oxide or halide, lay 0.2 eV too near the valence band on average and up to 0.75; those tests had no larger supercell, no relaxation in the hybrid and no 4d or 5d guest. This method failed a later check on impurities of many sorts, though it would have passed without the cases in Ge. It missed 11 of 52 measured levels, and we allowed at most a fifth. With each missed one put at a band edge, it was off by 17% of the gap on average, and a guess of mid-gap by 24%. That leaves out 54 more, which it hadn't settled or hadn't been run for. Of the 33 in hosts other than Ge it missed 2, and was off by 9%, against that guess's 24%."}, "notes": ["Where Ag has a partly filled d or f shell, its levels are less sure, since its starting structures and spins come from semilocal functionals, and a hybrid too can misplace such a shell.", "Each charge's spin was chosen at a k-point that splits degenerate levels, and in PBEsol unless another came close there, so a higher one may be the true one. Only the nearest neighbours are listed, so longer bonds may be left out.", "The remaining notes are on the crystal's structure and ground state.", "A real form can lie above another if it is made at high pressure or temperature. DFT can also misrank two forms, as r²SCAN puts rutile above anatase, and hcp Co above bcc.", "The gap in r²SCAN is typically 20 to 30% too narrow, by our tests."], "caution": "Some of these results are doubtful; see the notes after them.", "structure": {"origin_choice": 2, "cell": {"a": 3.56}, "sites": [["C", "8a", 0.125, 0.125, 0.125]], "relaxed_in": "r²SCAN", "starting_structure": "a measured one from the Crystallography Open Database"}, "values": {"host_band_gap_eV": 5.3, "stable_charges": [2, 1, 0, -1, -2], "transition_levels": [{"charges": "+2/+1", "above_valence_band_eV": 0.41, "below_conduction_band_eV": 4.89}, {"charges": "+1/0", "above_valence_band_eV": 1.92, "below_conduction_band_eV": 3.38}, {"charges": "0/-1", "above_valence_band_eV": 2.94, "below_conduction_band_eV": 2.36}, {"charges": "-1/-2", "above_valence_band_eV": 4.44, "below_conduction_band_eV": 0.86}], "capture_of_a_carrier": {"charge_before": -1, "captures": "hole", "zero_phonon_line_eV": 2.94, "relaxation_energy_eV": 0.16, "mean_phonon_energy_meV": 85, "huang_rhys_factor": 1.9, "classical_barrier_to_nonradiative_capture_eV": 12.37, "emission_peak_if_radiative_eV": 2.78, "emission_width_at_300_K_eV": 0.28}}, "ground_state": {"method": "r²SCAN", "program": "our DFT code", "energy_above_hull_meV_per_atom": 113, "magnetic_order": "none"}, "notes_on_the_results": {"notes": ["Charges from +3 to −3 were calculated, in a supercell of 128 atoms whose images lie 10.1 Å apart. There, at one mean-value k-point, away from Γ, VASP relaxed 22 defect structures with PBEsol, and then, with r²SCAN, the best at each charge that the defect held. A relaxation stops, often at its first step in the second functional, once it is predicted to gain under 4 meV more in the first or 8 meV in the second, and that gain is counted. One that runs out of steps may have up to 50 meV left. The size correction (after Kumagai and Oba) uses a static permittivity of 5.8.", "VASP then relaxed the perfect cell and seven of the defect's structures in HSE06, on the same lattice. The perfect cell's atoms hardly moved. The valence-band top is the perfect cell's highest level, moved by r²SCAN's step from its k-point to the true top, and the gap of 5.3 eV is HSE06's by our DFT code.", "With r²SCAN, VASP also relaxed the states that are stable or nearly so in a larger supercell, of 280 atoms whose images lie 12.8 Å apart, and corrected them likewise. That changed their energies by −0.04 eV at +2, −0.11 eV at +1, −0.14 eV at 0, −0.28 eV at −1 and −0.50 eV at −2. HSE06 wasn't run in that cell, and its energies at those charges are given the same changes. A still larger cell might move a level by up to as much again, either way.", "As the Fermi level rises through the gap, the defect's charge goes from +2 to +1, then 0, then −1, then −2. (+2/+1) lies 0.41 eV above the valence-band top and 4.89 eV below the conduction-band bottom. (+1/0) lies 1.92 eV above the valence-band top and 3.38 eV below the conduction-band bottom. (0/−1) lies 2.94 eV above the valence-band top and 2.36 eV below the conduction-band bottom. (−1/−2) lies 4.44 eV above the valence-band top and 0.86 eV below the conduction-band bottom.", "Counting from the valence-band top, the study from r²SCAN's energies, in the same gap, has (+2/+1) at 0.61 eV; (+1/0) at 2.06 eV; (0/−1) at 3.09 eV; (−1/−2) at 4.54 eV.", "At a charge of −2, with one unpaired electron and 70% of the atoms' spin on one Ag and two C, it has 4 C at 1.89 Å, where C had 4 C at 1.54 Å. At a charge of −1, with two unpaired electrons and 60% of the atoms' spin on one Ag and two C, it has 4 C at 1.87 to 1.90 Å, where C had 4 C at 1.54 Å. At a charge of 0, with one unpaired electron and 69% of the atoms' spin on two C and one Ag, it has 4 C at 1.83 to 1.93 Å, where C had 4 C at 1.54 Å. At a charge of +1, with two unpaired electrons and 63% of the atoms' spin on one Ag and two C, it has 4 C at 1.89 Å, where C had 4 C at 1.54 Å. At a charge of +2, with one unpaired electron and 67% of the atoms' spin on two C and one Ag, it has 4 C at 1.90 Å, where C had 4 C at 1.54 Å.", "The defect's own relaxation in HSE06 gained 0.01 eV at +3, 0.01 eV at +2, 0.01 eV at +1, 0.01 eV at 0, 0.00 eV at −1, 0.00 eV at −2 and 0.00 eV at −3.", "At a charge of −1 the defect can capture a hole from the valence-band top, which frees 2.94 eV. The atoms then move, by 1.2 amu^½ Å in mass-weighted distance, and give 0.16 eV to phonons, so the emission peaks at 2.78 eV. By the forces that set off that motion, the phonons' mean energy is 85 meV, and so the Huang–Rhys factor is 1.9. That makes the band 0.27 eV wide at half its height in the cold, and 0.28 eV at 300 K. The two states' parabolas cross 12.4 eV up, which is the classical barrier to capture without light. Any error in HSE06's gap passes into these energies. Stiff modes rule the phonons' mean energy, so the Huang–Rhys factor is a lower bound. This isn't the light of a transition within Ag's own d or f shells, which wasn't calculated. In our one test, HSE06 put the emission of C in GaN 0.6 eV too low.", "In r²SCAN another spin lay about as low at a charge of +1. The hybrid may not have been run with that spin, so such a charge may be more stable than it seems here.", "HSE06 often makes so wide a gap too narrow, by a few tenths of an eV or, in the widest, by over 2 eV, so levels may lie further from one edge or both than is given, and one just inside the true gap may be missed.", "The functionals r²SCAN and HSE06 agree that this defect can turn positive (a donor level) or negative (an acceptor level), and that it is stable at a charge of +2, +1, 0, −1 and −2. A level counts here however deep it is, and needn't dope the crystal. The defect has no settled list of charges in DD-RSH-CAM. Of the levels that can be compared, (+2/+1) differs most: r²SCAN, HSE06 and DD-RSH-CAM put it 12%, 8% and 11% of the way up their gaps, and differ by 4% of the gap. Levels that aren't settled in DD-RSH-CAM are left out of this comparison, and the functionals may differ more on those. These results aren't independent: each hybrid starts from r²SCAN's structures and spins and tries no other charge, and r²SCAN takes HSE06's band edges.", "Across a series of dopants on C's site in this crystal, r²SCAN, HSE06 and DD-RSH-CAM agree on the trend of the levels that all three give as values. Among 16 dopants, 226 pairs of those levels have the same charges and lie at least 5% of the gap apart in some functional, and all three put 226 of these pairs in the same order. That leaves out any level that one of them doesn't settle, on which they may agree less. On whether a dopant can turn positive, negative, both or neither anywhere in the gap, they agree for 14 of the 15 whose stable charges all three give.", "The remaining notes are on the crystal's structure and ground state.", "Another structure of this formula, a measured one (COD 1200018) in space group R-3m, whose strongest bonds, judged by their lengths, form layers, lies 113 meV per atom below the crystal."]}, "run_times": {"this_property": ["Our DFT code, r²SCAN single point (2 atoms, 9×9×9 k-mesh): 3 s on 4 vCPUs (AMD EPYC).", "Our DFT code, HSE06 single point with band energies (2 atoms, 432 k-points, bands at 2 k-points): 3 s on 16 vCPUs (Intel Xeon).", "Our DFT code, r²SCAN single point with band energies (2 atoms, 12×12×12 k-mesh, bands at 4 k-points): 2 s on 4 vCPUs (AMD EPYC).", "Our DFT code, r²SCAN DFPT Γ-point phonons, permittivity and Born charges with their ground state (2 atoms, 9×9×9 k-mesh, further k-points of its own for the field's response): 4 s on 4 vCPUs (AMD EPYC).", "pydefect, finite-size charge corrections, 38 runs: 2 to 3 s each on 4 vCPUs (AMD EPYC), summing to 81 s.", "Its runs, timed or not, include those on the perfect crystal, and the semilocal search for the defect's structures."]}}